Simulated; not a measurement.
{"formula": "GeSi3", "space_group": "P-4m2", "property": "a dopant's or impurity's charge states, levels and formation energy", "of": {"defect": "interstitial Cu"}, "series": ["Guests between the atoms in GeSi3 (P-4m2)", "Cu between the atoms in different crystals"], "results": {"r²SCAN": {"method": {"name": "r²SCAN supercell at one k-point, searched from several starting structures in PBEsol, corrected for its size, and set against HSE06's band edges, with the energies of the states that are stable or nearly so from a larger supercell of 96 atoms at four k-points", "program": "VASP 6.6.1 for the supercells and the alignment of the band edges, and our DFT code for the host's permittivities, gap in HSE06 and competing phases, with our own scripts for the search, the relaxations and the size correction", "known_error": "As it's run here, against 10 measured levels of interstitials (all in Si or Ge), this method was 0.08 eV off on average, or 7% of the gap (18% at worst), where guessing mid-gap is 27% off. Any that it didn't find in the gap (2) count as at its edge. That passed our mark. For impurities of all sorts it missed our pass mark in Ge, since it lacked over a fifth of the levels and it often mistook the change from one guest to another: 29 levels were 24% of the gap off on average, and mostly too high. The tests of the method as it's run here weren't blind: the calculation, and our rules for which values count, were refined after results on those cases had been seen, though nothing was fitted to them. Formation energies were checked only for 8 interstitial 3d metals in Si, and were 0.43 eV (16%) from measured ones on average, and mostly too low.", "formation_energies": "They are VASP's, all shifted by under 0.01 eV, which is our DFT code's difference from it on single points at a charge of +1, each with its own elements. That is because VASP's PAW files here are lighter."}, "values": {"host_band_gap_in_HSE06_eV": 0.92, "stable_charges": [1, 0], "transition_levels": [{"charges": "+1/0", "above_valence_band_eV": 0.77, "below_conduction_band_eV": 0.15, "kind": "probably a shallow donor"}], "formation_energy_with_fermi_level_at_valence_band_top_eV": {"+1": 1.14, "0": 1.91}, "formation_energy_with_fermi_level_in_mid_gap_eV": 1.6, "growth_for_these_energies": {"favours_the_defect": "most", "chemical_potentials_from_elements_at_0_K_eV": {"Cu": -0.1}, "in_equilibrium_with": ["the phases into which the crystal would decompose, in its place", "elemental Si", "solid Cu₄Si from our own calculations"]}, "unpaired_electrons": {"+1": 0, "0": 1}}, "bader_charges": {"method": "Bader's partition of r²SCAN's density in our DFT code, on VASP's structures and spins, in units of e. They are usually much smaller than formal charges.", "doubt": "For this defect, or for many in silicon, our DFT code warned of the partition, or left some electrons in basins without a nucleus. So all these charges may be far off.", "by_the_cell's_charge": {"+1": {"guest": 0.24, "nearest_neighbours": [{"element": "Ge", "count": 4, "mean_charge": -0.37, "in_the_perfect_crystal": -0.38}, {"element": "Si", "count": 6, "mean_charge": 0.01, "in_the_perfect_crystal": 0.13}]}, "0": {"guest": 0.05, "nearest_neighbours": [{"element": "Ge", "count": 2, "mean_charge": -0.38, "in_the_perfect_crystal": -0.38}, {"element": "Si", "count": 8, "mean_charge": 0.06, "in_the_perfect_crystal": 0.11}]}}}, "second_code": {"method": "Our DFT code repeated the stable states in r²SCAN as single points on VASP's structures and spins, with its own PAW files and its own energies of the elements. It then searched each for a lower electronic state, with the spin free and the atoms held. The structures, the band edges, any change in a larger supercell and any hydrogen-like estimate are taken from the first calculation, so those aren't checked.", "levels_above_valence_band": {"(+1/0)": {"VASP_eV": 0.77, "dft_eV": 0.77, "difference_as_percent_of_the_gap": 0.1}}, "formation_energy_from_the_elements_in_mid_gap": {"VASP_eV": 1.5, "dft_eV": 1.5, "difference_as_percent": 0.3}, "search_by_charge": {"+1": "It found no state more than 0.05 eV lower.", "0": "It found no state more than 0.05 eV lower."}}}, "HSE06": {"method": {"name": "HSE06 supercell at one k-point, with the atoms relaxed from where r²SCAN left them after a search in PBEsol, and corrected for its size, with r²SCAN's changes of energy in a larger supercell of 96 atoms at four k-points", "program": "Our DFT code, after the semilocal runs in VASP 6.6.1, with our own scripts for the search, the relaxations and the size correction", "known_error": "As it's run here, against 9 measured levels of interstitials (all in Si or Ge), this method was 0.13 eV off on average, or 12% of the gap (28% at worst), where guessing mid-gap is 26% off. Any that it didn't find in the gap (2) count as at its edge. That missed our pass mark, since it lacked over a fifth of the levels. It gave no value for 1 more. For impurities of all sorts it missed our pass mark in Ge, since it lacked over a fifth of the levels and it often mistook the change from one guest to another: 30 levels were 24% of the gap off on average, and mostly too high. The tests of the method as it's run here weren't blind: the calculation, and our rules for which values count, were refined after results on those cases had been seen, though nothing was fitted to them."}, "values": {"host_band_gap_eV": 0.91, "stable_charges": [1, 0], "transition_levels": [{"charges": "+1/0", "above_valence_band_eV": 0.77, "below_conduction_band_eV": 0.15, "doubt": "One of its states may have a widely spread carrier, so it is less sure"}]}}, "DD-RSH-CAM": {"method": {"name": "DD-RSH-CAM supercell at one k-point, with the atoms relaxed from where r²SCAN left them after a search in PBEsol, and corrected for its size, with r²SCAN's changes of energy in a larger supercell of 96 atoms at four k-points", "program": "Our DFT code, after the semilocal runs in VASP 6.6.1, with our own scripts for the search, the relaxations and the size correction", "known_error": "As it's run here, against 9 measured levels of interstitials (all in Si or Ge), this method was 0.23 eV off on average, or 20% of the gap (54% at worst), and mostly too high, where guessing mid-gap is 26% off. Any that it didn't find in the gap (2) count as at its edge. That missed our pass mark, since it lacked over a fifth of the levels. It gave no value for 1 more. For impurities of all sorts it missed our pass mark in Ge, since it lacked over a fifth of the levels and it often mistook the change from one guest to another: 30 levels were 23% of the gap off on average, and mostly too high. The tests of the method as it's run here weren't blind: the calculation, and our rules for which values count, were refined after results on those cases had been seen, though nothing was fitted to them."}, "values": {"host_band_gap_eV": 0.86, "stable_charges": [1, 0], "transition_levels": [{"charges": "+1/0", "above_valence_band_eV": 0.77, "below_conduction_band_eV": 0.09, "doubt": "One of its states may have a widely spread carrier, so it is less sure"}]}}}, "agreement": "The functionals r²SCAN, HSE06 and DD-RSH-CAM agree that this defect can turn positive (a donor level), and that it is stable at a charge of +1 and 0. A level counts here however deep it is, and needn't dope the crystal. The one level that can be compared is (+1/0): r²SCAN, HSE06 and DD-RSH-CAM put it 84%, 85% and 90% of the way up their gaps, and differ by 6% of the gap. These results aren't independent: the hybrids start from r²SCAN's structures and spins, or from each other's, and try no other charge, and r²SCAN takes HSE06's band edges.", "formation_energy_from_the_elements_in_mid_gap": {"about": "The guest comes from its element at 0 K, and any atom that it replaces returns to its own, so no compound limits their chemical potentials. The Fermi level is in the middle of HSE06's gap, and each method has its own lowest charge there. The elements have r²SCAN's structures and magnetic orders in each method, but for weak moments and moves worth under 0.05 eV, and any change that r²SCAN found in a larger supercell is added in each. Unless it's noted otherwise, the r²SCAN and rev-vdW-DF2 values are VASP's, shifted by our DFT code's difference from it on single points in r²SCAN. The HSE06 value comes from the same code and supercells as its levels, with no dispersion forces. The rev-vdW-DF2 value comes from single points in VASP on r²SCAN's structures and spins, at each charge within 0.5 eV of the lowest in r²SCAN. HSE06's and rev-vdW-DF2's formation energies haven't been checked against measurements.", "r²SCAN": {"program": "VASP, shifted towards our DFT code", "charge": 1, "energy_eV": 1.5}, "HSE06": {"program": "our DFT code", "charge": 1, "energy_eV": 1.33, "by_charge_with_fermi_level_at_valence_band_top_eV": {"+1": 0.87, "0": 1.64}}, "rev-vdW-DF2": {"program": "VASP, shifted towards our DFT code", "charge": 1, "energy_eV": 1.49}, "agreement": {"on_the_sign": "they agree", "spread_eV": 0.17, "spread_as_percent_of_the_mean_size": 12}}, "explaining_quantities": {"about": "These are for the first supercell, and the charges that came out stable, except those whose energy is only an estimate. Each functional relaxes from the last one's structure, and stops once it's predicted to gain under 8 meV more (16 in r²SCAN, after its first step), so distances may be a few hundredths of an Å off its own minimum, or still the last one's. One k-point can split bonds that should be equal, by as much as 6% for a soft centre in a narrow gap, and so a splitting of that size doesn't show a real distortion. A guest's move off its site may be false too. Orbitals are Kohn–Sham ones at the supercell's one k-point, which misses the band edges, and count from that functional's own valence-band top with no correction for the cell's charge, so they aren't transition levels. The nearest atoms needn't all be bonded.", "host_band_edges_on_r²SCAN's_structure_with_the_mean_potentials_aligned": {"r²SCAN": {"valence_band_top_eV": 0.0, "conduction_band_bottom_eV": 0.57}, "HSE06": {"valence_band_top_eV": -0.23, "conduction_band_bottom_eV": 0.69}}, "host_static_permittivity_in_r²SCAN_principal_values": [12.4, 12.4, 12.4], "r²SCAN": {"moments_and_shares": "within VASP's atomic spheres", "by_charge": {"+1": {"no_atom_moved_in_this_functional": true, "nearest_atoms_Å": {"Si": [2.44, 2.45, 2.46, 2.47, 2.76, 2.77], "Ge": [2.76, 2.76, 2.77, 2.8]}, "largest_move_of_a_host_atom_Å": 0.07, "the_cell's_moment_μB": 0, "highest_filled_orbital": {"eV": -0.26, "percent_on_the_guest": 2}, "lowest_empty_orbital": {"eV": 0.81, "percent_on_the_guest": 26}}, "0": {"no_atom_moved_in_this_functional": true, "nearest_atoms_Å": {"Si": [2.39, 2.43, 2.43, 2.43, 2.69, 2.7, 2.78, 2.79], "Ge": [2.77, 2.82]}, "largest_move_of_a_host_atom_Å": 0.1, "the_cell's_moment_μB": 1, "moment_on_the_guest_μB": 0.1, "highest_filled_orbital": {"eV": 0.61, "percent_on_the_guest": 26}, "lowest_empty_orbital": {"eV": 0.77, "percent_on_the_guest": 26}}}}, "HSE06": {"moments_and_shares": "Hirshfeld's and Voronoi's, in our DFT code", "by_charge": {"+1": {"nearest_atoms_Å": {"Si": [2.45, 2.45, 2.46, 2.47, 2.76, 2.78], "Ge": [2.76, 2.77, 2.77, 2.8]}, "largest_move_of_a_host_atom_Å": 0.07, "the_cell's_moment_μB": 0, "highest_filled_orbital": {"eV": -0.3, "percent_on_the_guest": 1}, "lowest_empty_orbital": {"eV": 1.25, "percent_on_the_guest": 11}}, "0": {"nearest_atoms_Å": {"Si": [2.39, 2.44, 2.44, 2.44, 2.7, 2.71, 2.78, 2.8], "Ge": [2.76, 2.82]}, "largest_move_of_a_host_atom_Å": 0.1, "the_cell's_moment_μB": 1, "moment_on_the_guest_μB": 0.1, "highest_filled_orbital": {"eV": 0.83, "percent_on_the_guest": 12}, "lowest_empty_orbital": {"eV": 1.2, "percent_on_the_guest": 11}}}}, "DD-RSH-CAM": {"moments_and_shares": "Hirshfeld's and Voronoi's, in our DFT code", "by_charge": {"+1": {"nearest_atoms_Å": {"Si": [2.46, 2.46, 2.47, 2.47, 2.76, 2.78], "Ge": [2.76, 2.77, 2.78, 2.8]}, "largest_move_of_a_host_atom_Å": 0.08, "the_cell's_moment_μB": 0, "highest_filled_orbital": {"eV": -0.29, "percent_on_the_guest": 1}, "lowest_empty_orbital": {"eV": 1.22, "percent_on_the_guest": 9}}, "0": {"nearest_atoms_Å": {"Si": [2.4, 2.44, 2.44, 2.44, 2.71, 2.72, 2.78, 2.8], "Ge": [2.77, 2.81]}, "largest_move_of_a_host_atom_Å": 0.1, "the_cell's_moment_μB": 1, "moment_on_the_guest_μB": 0.09, "highest_filled_orbital": {"eV": 0.77, "percent_on_the_guest": 10}, "lowest_empty_orbital": {"eV": 1.19, "percent_on_the_guest": 10}}}}}, "structure": {"host": {"relaxed_in": "r²SCAN", "relaxed_by": "our DFT code", "cell": {"a": 3.886, "c": 5.493}, "sites": [["Ge", "1a", 0, 0, 0], ["Si", "1c", 0.5, 0.5, 0.5], ["Si", "2g", 0, 0.5, 0.2549]], "starting_structure": "an ordered model of a disordered alloy, made by putting other elements into a structure from the Materials Project or the Crystallography Open Database and relaxing it with the learned potential PET-OMat"}, "defect_in_r²SCAN": {"supercell_vectors_Å": [[-3.886, -7.771, -5.493], [3.886, -7.771, 5.493], [-7.771, 3.886, 5.493]], "the_16_nearest_atoms_from_the_guest_by_charge_Å": {"+1": [["Si", 0.0, -1.97, -1.45], ["Si", 1.98, 0.01, 1.44], ["Si", -0.01, 1.99, -1.44], ["Si", -2.01, 0.02, 1.43], ["Si", -0.01, 0.02, 2.76], ["Ge", 1.96, -1.94, 0.0], ["Ge", -1.97, -1.94, 0.0], ["Si", -0.01, 0.01, -2.77], ["Ge", 1.96, 1.96, 0.0], ["Ge", -1.98, 1.98, 0.0], ["Si", -0.01, -1.93, 4.08], ["Si", -0.01, 1.97, 4.08], ["Si", 1.94, 0.02, -4.1], ["Si", -1.97, 0.01, -4.09], ["Si", 1.92, -3.88, 1.4], ["Si", -1.94, -3.88, 1.41]], "0": [["Si", -1.96, -0.01, 1.37], ["Si", 0.06, -1.97, -1.42], ["Si", 2.03, 0.01, 1.34], ["Si", 0.06, 1.97, -1.42], ["Si", -1.88, 1.93, -0.02], ["Si", -1.88, -1.94, -0.02], ["Ge", 0.05, 0.0, 2.77], ["Si", 1.99, -1.94, -0.02], ["Si", 2.0, 1.94, -0.04], ["Ge", 0.06, 0.0, -2.82], ["Si", -3.81, 1.93, -1.38], ["Si", -3.82, -1.95, -1.37], ["Si", -1.87, 3.88, 1.31], ["Si", -1.87, -3.89, 1.31], ["Si", 2.0, 3.88, 1.29], ["Si", 2.0, -3.88, 1.31]]}}}, "notes": {"on all the methods": ["Charges from +3 to −1 were calculated, in a supercell of 48 atoms whose images lie 10.3 Å apart. There, at one mean-value k-point, away from Γ, VASP relaxed 57 defect structures with PBEsol, and then, with r²SCAN, the best at each charge that the defect held. A relaxation stops, often at its first step in the second functional, once it is predicted to gain under 4 meV more in the first or 8 meV in the second (16 after its first step), and that gain is counted. One that runs out of steps may have up to 50 meV left. The size correction (after Kumagai and Oba) uses a static permittivity of 12.4. Of the structures in PBEsol, 36 began from random places, at charges of +1, 0 and −1. Where PBEsol left other forms near the best there, the lowest few were relaxed in r²SCAN too. Last, three in PBEsol began from the best structure of a nearby charge. That stage found no clearly lower state that is counted.", "Only its likeliest places and some random ones were calculated, so a lower one may have been missed.", "A guest that takes a host atom's site, and leaves that atom between the others, can count as this defect too, but the search often misses such forms. The values aren't compared with those of the two as separate defects, which may cost less.", "Only the nearest neighbours are listed, so longer bonds may be left out.", "Every value leaves out spin–orbit coupling, which in r²SCAN narrows the host's gap by 0.04 eV (7%).", "The host was relaxed with its symmetry kept. On a coarser k-mesh that both codes took, VASP's gap with the supercell's PAW files differs from our DFT code's in HSE06 by +0.010 eV (+1.1%), and in DD-RSH-CAM by +0.031 eV (+3.5%).", "DD-RSH-CAM's share of exact exchange comes from the electronic permittivity in r²SCAN, and wasn't made self-consistent. Fitted to the screening in the random-phase approximation on r²SCAN's bands, its inverse range is 1.23 Å⁻¹.", "The search can still miss a lower structure. In 91 settled defects of a random sample, twelve further random starting structures at each charge that they held lowered the least energy at some Fermi level by over 0.1 eV in 11, in r²SCAN's first supercell. The median of those falls was 0.4 eV (17% of the gap), and the largest 1.9 eV. Counting unstable charges too, 27 of 424 states fell by over 0.1 eV. This record's values include no such further random structures.", "To scale any error here, 0.1 eV is 11% of this crystal's gap in HSE06. The tests and other runs of ours that the methods' notes cite mostly used earlier builds of the programs."], "on r²SCAN": ["Aligned by the mean electrostatic potential, HSE06's valence-band top lies 0.23 eV below r²SCAN's, and its conduction-band bottom 0.12 eV above r²SCAN's, whose gap is 0.57 eV with the supercell's settings. Unless it is said below, a deep level stays put while those edges move, so its depth changes by that edge's shift.", "With r²SCAN, VASP also relaxed the states that are stable or nearly so in a larger supercell, of 96 atoms whose images lie 13.5 Å apart, and corrected them likewise. That changed their energies by −0.04 eV at +1, −0.16 eV at 0 and −0.39 eV at −1. In that cell they and the perfect crystal were last relaxed with four k-points in place of one, which by itself changed their energies by up to 0.01 eV, except that a state with a trapped or a widely spread carrier kept one, and takes that change from a state without it. The results include those changes, while the structures and the relaxation that follows a capture are the first cell's. Any other charge takes the change of the nearest one that was repeated. Counting from the valence-band top, the first cell alone gave (+1/0) at 0.89 eV. A still larger cell might move (+1/0) by up to as much again, either way.", "At a charge of 0 the electron has a wide orbital made of the band's own states, so that electron's energy is counted from the conduction-band bottom, and moves with it from r²SCAN to HSE06.", "At a charge of +1, it has 6 Si at 2.44 to 2.77 Å and 4 Ge at 2.76 to 2.80 Å. At a charge of 0, with one unpaired electron, it has 8 Si at 2.39 to 2.79 Å and 2 Ge at 2.77 to 2.82 Å.", "These energies put the crystal 8 meV per atom above its competing phases of other formulas, which is within the functional's error, so it is taken as level with them, which narrows the chemical potentials' range or fixes them. From its element at 0 K, whatever else that would form, it costs 0.10 eV less.", "The following capture's numbers are only for information, and aren't settled, since a carrier has a wide orbital, which so small a cell confines. At a charge of 0 the defect can capture a hole from the valence-band top, which frees 0.77 eV. The atoms then rearrange, by 30.0 amu^½ Å in mass-weighted distance, and give 0.04 eV to phonons, so the emission peaks at 0.73 eV. An atom moves by 1.5 Å or more, even to the nearest copy of the final structure. They relax too little within the cell for the phonons' energy to be told from noise, but by a classical estimate the band is 0.11 eV wide at half its height at 300 K. As it came, that energy is 29 meV, for a Huang–Rhys factor of 1.3, which is only for information. The two states' parabolas cross 3.4 eV up, which is the classical barrier to capture without light. Any error in HSE06's gap passes into these energies.", "Where Cu has a partly filled d or f shell, its levels are less sure, since r²SCAN misplaces such a shell.", "With the Fermi level at the valence-band top, the formation energy is 2.88 eV at a charge of −1. By these runs that charge is never stable, and in a larger cell the defect may not keep it.", "The level (+1/0) is probably shallow, since nearly all of its depth is the correction for the cell's size.", "The chemical potentials rest on energies at 0 K in r²SCAN, by our DFT code, of the elements, the host and any competing phases, each relaxed within its symmetry and searched for lower magnetic states in small cells. Those phases were picked from lists of known and predicted crystals by earlier calculations and learned potentials' estimates, so one may have been missed. Unmeasured cells that seem to be only the host with a little of the guest weren't counted.", "The potentials depend on a compound of which our lists have no measured structure. If it isn't really so stable, the defect would usually cost less."], "on HSE06": ["Our DFT code then relaxed the perfect cell and three of the defect's structures in HSE06, on the same lattice. The perfect cell's atoms hardly moved. The valence-band top and the gap of 0.91 eV are HSE06's by our DFT code for the crystal's own cell, whose atoms were relaxed likewise, but on a k-mesh and with its symmetry kept. That narrowed the gap by 0.01 eV.", "A carrier is widely spread in the hybrid. Such an electron's level is less sure, and for interstitial 3d metals in Si has come out too shallow.", "At each structure's end our DFT code searched for a lower electronic state, with the net spin free. The atoms were held in that search, so it can miss a state that is lower only once they have moved. For the states that count it found none more than 0.03 eV lower.", "With r²SCAN, VASP also relaxed the states that are stable or nearly so in a larger supercell, of 96 atoms whose images lie 13.5 Å apart, and corrected them likewise. That changed their energies by −0.04 eV at +1, −0.16 eV at 0 and −0.39 eV at −1. In that cell they and the perfect crystal were last relaxed with four k-points in place of one, which by itself changed their energies by up to 0.01 eV, except that a state with a trapped or a widely spread carrier kept one, and takes that change from a state without it. HSE06 wasn't run in that cell, and its energies at those charges are given the same changes. A still larger cell might move a level by up to as much again, either way. Any other charge takes the change of the nearest one that was repeated.", "As the Fermi level rises through the gap, the defect's charge goes from +1 to 0. (+1/0) lies 0.77 eV above the valence-band top and 0.15 eV below the conduction-band bottom. No negative state was found to be stable in the gap (though the crossing (0/−1) lies only 0.02 eV inside the conduction band).", "Counting from the valence-band top, the study from r²SCAN's energies, in HSE06's gap of 0.92 eV on r²SCAN's structure, has (+1/0) at 0.77 eV.", "At a charge of +1, it has 6 Si at 2.45 to 2.78 Å and 4 Ge at 2.76 to 2.80 Å. At a charge of 0, with one unpaired electron, it has 8 Si at 2.39 to 2.80 Å and 2 Ge at 2.76 to 2.82 Å.", "The defect's own relaxation in HSE06 gained 0.00 eV at +1, 0.00 eV at 0 and 0.01 eV at −1. At a charge of 0 a carrier has a wide orbital, which in so small a cell gains up to 0.13 eV too much by exchange with itself, so it may be bound that much less.", "Where Cu has a partly filled d or f shell, its levels are less sure, since its starting structures and spins come from semilocal functionals, and a hybrid too can misplace such a shell."], "on DD-RSH-CAM": ["Our DFT code then relaxed the perfect cell and three of the defect's structures in DD-RSH-CAM, on the same lattice. The perfect cell's atoms hardly moved. The valence-band top and the gap of 0.86 eV are DD-RSH-CAM's by our DFT code for the crystal's own cell, whose atoms were relaxed likewise, but on a k-mesh and with its symmetry kept. That narrowed the gap by 0.03 eV. DD-RSH-CAM's share of exact exchange falls from 100% at short range to 8% at long range, which is the inverse of the crystal's electronic permittivity, and is half way between at 0.4 Å.", "A carrier is widely spread in the hybrid. Such an electron's level is less sure, and for interstitial 3d metals in Si has come out too shallow.", "At each structure's end our DFT code searched for a lower electronic state, with the net spin free. The atoms were held in that search, so it can miss a state that is lower only once they have moved. For the states that count it found none more than 0.03 eV lower.", "With r²SCAN, VASP also relaxed the states that are stable or nearly so in a larger supercell, of 96 atoms whose images lie 13.5 Å apart, and corrected them likewise. That changed their energies by −0.04 eV at +1, −0.16 eV at 0 and −0.39 eV at −1. In that cell they and the perfect crystal were last relaxed with four k-points in place of one, which by itself changed their energies by up to 0.01 eV, except that a state with a trapped or a widely spread carrier kept one, and takes that change from a state without it. DD-RSH-CAM wasn't run in that cell, and its energies at those charges are given the same changes. A still larger cell might move a level by up to as much again, either way. Any other charge takes the change of the nearest one that was repeated.", "As the Fermi level rises through the gap, the defect's charge goes from +1 to 0. (+1/0) lies 0.77 eV above the valence-band top and 0.09 eV below the conduction-band bottom. No negative state was found to be stable in the gap (though the crossing (0/−1) lies only 0.03 eV inside the conduction band).", "Counting from the valence-band top, the study from r²SCAN's energies, in HSE06's gap of 0.9 eV, has (+1/0) at 0.77 eV. That puts (+1/0) 0.15 eV below HSE06's conduction-band bottom.", "At a charge of +1, it has 6 Si at 2.46 to 2.78 Å and 4 Ge at 2.76 to 2.80 Å. At a charge of 0, with one unpaired electron, it has 8 Si at 2.40 to 2.80 Å and 2 Ge at 2.77 to 2.81 Å.", "The defect's own relaxation in DD-RSH-CAM gained 0.01 eV at +1, 0.01 eV at 0 and 0.01 eV at −1. At a charge of 0 a carrier has a wide orbital, which in so small a cell gains up to 0.16 eV too much by exchange with itself, so it may be bound that much less.", "Where Cu has a partly filled d or f shell, its levels are less sure, since its starting structures and spins come from semilocal functionals, and a hybrid too can misplace such a shell."]}, "run_times": ["HSE06 single point, with a search for lower states, in our DFT code (48 atoms): 95 s on 8 vCPUs (AMD EPYC).", "HSE06 relaxation, with a search for lower states, in our DFT code, 4 runs (48 to 49 atoms): 81 to 183 s each on 8 vCPUs (AMD EPYC, Intel Xeon).", "HSE06 band edges of the host in our DFT code, 2 runs (4 atoms): 7 to 11 s each on 16 vCPUs (AMD EPYC, Intel Xeon).", "HSE06 relaxation of the host's own cell in our DFT code (4 atoms): 11 s on 8 vCPUs (Intel Xeon).", "DD-RSH-CAM single point, with a search for lower states, in our DFT code (48 atoms): 224 s on 8 vCPUs (Intel Xeon).", "DD-RSH-CAM relaxation, with a search for lower states, in our DFT code, 4 runs (48 to 49 atoms): 62 to 393 s each on 8 vCPUs (AMD EPYC, Intel Xeon).", "DD-RSH-CAM band edges of the host in our DFT code, 2 runs (4 atoms): 9 to 14 s each on 16 vCPUs (AMD EPYC, Intel Xeon).", "DD-RSH-CAM relaxation of the host's own cell in our DFT code (4 atoms): 11 s on 8 vCPUs (AMD EPYC).", "HSE06 single point of a reference in our DFT code (1 atoms): 14 s on 8 vCPUs (AMD EPYC).", "r²SCAN single point, with a search for lower states, in our DFT code, 3 runs (48 to 49 atoms): 33 to 139 s each on 8 vCPUs (AMD EPYC, Intel Xeon).", "r²SCAN single point of a reference in our DFT code (1 atoms): 4 s on 8 vCPUs (AMD EPYC)."]}